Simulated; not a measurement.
{"formula": "Ti3Pt", "space_group": "Pm-3n", "property": "Raman spectrum", "method": {"name": "harmonic modes at Γ, from force constants by displacements in r²SCAN", "program": "The DFT code, with our own scripts for the modes and their symmetries", "known_error": "In our tests on 8 metals, half of 23 measured Raman lines were met within 2.1%, but three were 13 to 15% off."}, "notes": ["The lines' areas aren't calculated.", "The magnetic order has less symmetry than the atoms, and the modes are averaged over its domains, so any splitting that it causes is left out.", "Scattering by magnons is left out.", "The k-points can move a metal's low modes far: in our tests a denser mesh raised one by half in one metal, and made a large imaginary one real in another.", "The values leave out spin–orbit coupling."], "caution": "Some of these results are doubtful; see the notes after them.", "structure": {"cell": {"a": 5.034}, "sites": [["Ti", "6c", 0.25, 0, 0.5], ["Pt", "2a", 0, 0, 0]], "relaxed_in": "r²SCAN", "starting_structure": "a measured one from the Crystallography Open Database"}, "values": {"lines_allowed_by_symmetry": 2, "strongest_line_cm-1": null, "strongest_line_percent_of_area": null, "strongest_line_efficiency_1e-9_per_cm_per_sr": null, "total_efficiency_1e-9_per_cm_per_sr": null, "lines": [{"frequency_cm-1": 202, "symmetry": "T2g", "kinetic_energy_and_motion": "Ti 100%"}, {"frequency_cm-1": 319, "symmetry": "Eg", "kinetic_energy_and_motion": "Ti 100%"}], "optical_modes_by_where_symmetry_allows_them": {"Raman": "Eg + T2g", "infrared": "2T1u", "neither Raman nor infrared": "A2g + T1g + 2T2u"}}, "ground_state": {"method": "r²SCAN", "program": "dft", "energy_above_hull_meV_per_atom": 0, "magnetic_order": "ferrimagnetic", "kind_of_order_is_decided_in_this_method": false}, "notes_on_the_results": {"notes": ["In r²SCAN the crystal has no gap, so any laser would be in resonance.", "A separate calculation of its harmonic spectrum, by frozen waves, found no imaginary mode at its own wavevectors.", "The remaining notes are on the crystal's structure and ground state.", "The magnetic order is undecided, since the lowest states are too close to rank with confidence. DFT often gives a metal weak moments that the real one lacks, so this one's may not be real."]}, "run_times": {"this_property": ["r²SCAN finite-difference Γ-point phonons with their ground state (8 atoms, 686 k-points, spin-polarised): 3.2 min on 16 vCPUs (AMD EPYC)."]}}